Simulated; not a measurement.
{"formula": "YPd3", "space_group": "Pm-3m", "property": "relaxed structure and ground state", "method": {"name": "PBE", "program": "VASP 6.6.1", "in_general": "The crystal is relaxed with density functional theory in VASP, a plane-wave PAW code, using PBE, a GGA functional, with spin. DFT starts from a learned potential's guess (PET-MAD or PET-OMat) where that lies near the starting structure, and from the starting structure too where the guess goes far. A few collinear magnetic orders are tried wherever a moment survives, and the relaxation keeps the starting symmetry unless such an order lowers it. All this is at 0 K, for perfectly ordered crystals, without zero-point energy, spin–orbit coupling, a Hubbard U or long-range dispersion forces. VASP gives the energies, forces and stresses, and our own optimiser moves the atoms and the cell, with the stress corrected for the finite cutoff."}, "values": {"volume_Å3_per_atom": 17.59, "density_g_per_cm3": 9.63, "formation_energy_eV_per_atom": -0.863, "band_gap_eV": 0.0, "magnetic_order": "none"}, "structure": {"cell": {"a": 4.128}, "sites": [["Y", "1a", 0, 0, 0], ["Pd", "3c", 0, 0.5, 0.5]], "relaxed_in": "PBE", "starting_structure": "a measured one from the Crystallography Open Database", "before_relaxation": {"space_group": "Pm-3m", "cell": {"a": 4.068}, "sites": [["Y", "1a", 0, 0, 0], ["Pd", "3c", 0, 0.5, 0.5]]}}, "measured": ["Measured at an unlisted temperature: a = 4.068 Å (Loebich and Raub, Journal of the Less-Common Metals 30, 47, 1973; COD 1522384). The relaxed volume is 4.5% larger."], "notes_on_the_results": {"notes": ["Relaxed YPd₃: space group Pm-3m, 4 atoms in the primitive cell, 17.59 Å³ per atom, 9.63 g/cm³", "Neighbours: Y has 12 Pd at 2.92 Å [cuboctahedron]. Pd has 4 Y at 2.92 Å and 8 Pd at 2.92 Å [cuboctahedron].", "Formation energy: −0.863 eV per atom, from hcp Y (space group P6_3/mmc) and fcc Pd (space group Fm-3m, ferromagnetic in PBE, unlike the real metal).", "Magnetism: no moments. No lower state came from starting with parallel spins.", "Band gap (PBE): none, so it is a metal. The density of states at the Fermi level, averaged over about 0.1 eV, is 0.44 per eV per atom."]}, "run_times": {"this_calculation": ["VASP, PBE single point, 3 runs (4 atoms, light settings): from 13 s (500 k-points) to 27 s (500 k-points, spin-polarised) on 16 vCPUs (AMD EPYC), summing to 60 s.", "The learned potential PET-OMat, finite-difference Hessian to precondition DFT's relaxation, 2 runs (4 atoms): 6 to 10 s each on 4 vCPUs (AMD EPYC).", "VASP, PBE relaxation, 2 runs (4 atoms, 2 steps): 28 s (250 k-points) and 33 s (1,458 k-points) on 16 vCPUs (AMD EPYC).", "VASP, PBE single point with band energies (4 atoms, 686 k-points, bands at 78 k-points): 23 s on 16 vCPUs (AMD EPYC).", "Together these used 39 vCPU-minutes."]}}